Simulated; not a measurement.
{"formula": "SrZr(AsO4)2", "space_group": "C2/m", "property": "effective masses", "method": {"name": "r²SCAN without spin–orbit coupling or phonons, as the bare bands' conductivity masses, averaged over each edge's carriers at 300 K", "program": "The DFT code and BoltzTraP2 26.3.1", "known_error": "We have no test on bands as narrow as its holes', whose masses depend strongly on the functional, and whose real carriers often hop as small polarons, while in our tests the electrons' masses of 12 semiconductors were 8% off HSE06's."}, "notes": ["A carrier's mass is the harmonic mean over directions.", "The distance to the next band is the least at one k-point, among the states within 0.1 eV of the edge.", "Values are capped at 50 mₑ. A heavier mass is only rough, and the interpolation's noise can make it far too light.", "Coordinates of k are in the reciprocal axes of the conventional cell.", "The remaining notes are on the crystal's structure and ground state.", "The gap in r²SCAN is typically 20 to 30% too narrow, by our tests."], "structure": {"cell": {"a": 8.453, "b": 5.604, "c": 7.6, "beta": 92.16}, "sites": [["Sr", "2a", 0, 0, 0], ["Zr", "2c", 0, 0, 0.5], ["As", "4i", 0.3668, 0, 0.7289], ["O", "4i", 0.2377, 0, 0.5549], ["O", "4i", 0.2931, 0, 0.9268], ["O", "8j", 0.0197, 0.2511, 0.2941]], "relaxed_in": "r²SCAN", "starting_structure": "a calculated one, made by putting other elements into a structure from the Materials Project or the Crystallography Open Database and relaxing it with the learned potential PET-OMat"}, "values": {"electron_mass_mₑ": 1.1, "electron_masses_by_direction_mₑ": {"along b": 0.58, "along a": 1.1, "normal to the ab plane": 19}, "electron_density_of_states_mass_mₑ": 1.7, "effective_density_of_conduction_states_at_300_K_per_cm3": 5.6e+19, "conduction_bottom_at": "zone-boundary point k = (1, 0, 0)", "distance_to_the_next_conduction_band_eV": 0.84, "hole_mass_mₑ": 4.9, "hole_masses_by_direction_mₑ": {"along b": 1.9, "at 15° from c": 13, "at 15° from the normal to the bc plane": "over 50"}, "hole_density_of_states_mass_mₑ": 8.5, "effective_density_of_valence_states_at_300_K_per_cm3": 6.2e+20, "valence_top_at": "zone-boundary point k = (1, 0, 0)", "distance_to_the_next_valence_band_eV": 0.2}, "ground_state": {"method": "r²SCAN", "program": "dft", "energy_above_hull_meV_per_atom": 14, "magnetic_order": "none"}, "notes_on_the_results": {"notes": ["Holes, whose edge lies at the zone-boundary point k = (1, 0, 0): 1.93 mₑ along b, 13.1 at 15° from c and 72 at 15° from the normal to the bc plane, with a harmonic mean of 4.93. Their density-of-states mass, with all bands and valleys, is 8.52 mₑ. At the edge's own wavevector, the next band lies 0.33 eV lower. Among the states within 0.1 eV of the edge, that vertical distance falls to about 0.20 eV."]}, "run_times": {"this_property": ["r²SCAN single point with band energies (12 atoms, 48 k-points, bands at 82 k-points): 21 s on 4 vCPUs (AMD EPYC).", "r²SCAN single point with band energies, 4 runs (12 atoms, 48 k-points): from 10 s (bands at 256 k-points) to 17 s (bands at 283 k-points) on 16 vCPUs (AMD EPYC), summing to 55 s.", "BoltzTraP2, band interpolation and Boltzmann transport (12 atoms, 4 bands, 593 irreducible k-points): 7 s on 4 vCPUs (Intel Xeon).", "Together these used 17 vCPU-minutes."]}}